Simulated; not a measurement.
{"formula": "Y5Ir4Sn", "space_group": "P4/mmm", "property": "magnetic moments under pressure", "method": {"name": "r²SCAN, from cells of slightly less and more volume with the shape and atoms relaxed, at 0 K", "program": "dft", "known_error": "In our tests of r²SCAN on three strongly magnetic metals, the net moment's fall with pressure was within 12% of the measured one in two of them, but three times too small in YFe₂, and in 29 crystals whose d ln m/d ln V was 1 or more, another meta-GGA found no magnetic order in half, and typically differed by a factor of two in the rest."}, "notes": ["The values leave out spin–orbit coupling."], "caution": "The crystal's structure or ground state is in some doubt; see the notes after the results.", "structure": {"cell": {"a": 3.363, "c": 18.853}, "sites": [["Y", "1a", 0, 0, 0], ["Y", "2g", 0, 0, 0.1862], ["Y", "2g", 0, 0, 0.3724], ["Ir", "2h", 0.5, 0.5, 0.0934], ["Ir", "2h", 0.5, 0.5, 0.2822], ["Sn", "1d", 0.5, 0.5, 0.5]], "relaxed_in": "r²SCAN", "starting_structure": "a calculated one from the Alexandria database"}, "values": {"log_moment_slope_with_log_volume": null, "hydrostatic_bulk_modulus_GPa": 106}, "ground_state": {"method": "r²SCAN", "program": "dft", "energy_above_hull_meV_per_atom": 33, "magnetic_order": "ferromagnetic", "kind_of_order_is_decided_in_this_method": false}, "notes_on_the_results": {"notes": ["With 2% less and more volume (steps of 0.02 in ln V), and the shape and atoms relaxed, in the same magnetic order, the pressure changes by +2.26 and −1.98 GPa, which is a bulk modulus of 106 GPa. Each 1% of volume changes a by 0.36% and c by 0.28%.", "The moments are too weak for a slope, at 0.018 μB per atom. From the squeezed cell to the stretched one, the integral of the spin density's size is 0.000, 0.018 and 0.038 μB per atom.", "The remaining notes are on the crystal's structure and ground state.", "The magnetic order is undecided, since the lowest states are too close to rank with confidence. DFT often gives a metal weak moments that the real one lacks, so this one's may not be real.", "Spin–orbit coupling takes the ground state's largest spin moment from 0.16 to 0.04 μB."]}, "run_times": {"this_property": ["r²SCAN relaxation in a fixed cell, 9 runs (10 atoms, 484 k-points, spin-polarised): from 19 s (3 steps) to 89 s (4 steps) on 16 vCPUs (AMD EPYC), summing to 5.4 min."]}}